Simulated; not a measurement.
{"series": "Guests making the same hops into vacancies of amorphous TaB₂, in which only the guest changes", "guest": "P", "host": "amorphous TaB₂", "what": "One P atom on a site of Ta, hopping into a vacancy of that site's element beside it. A real glass needn't diffuse by vacancies, which can close up, above all when it's warm.", "method": "Plane-wave PAW DFT in our DFT code, in neutral cells at the host's own lattice, with a Gaussian smearing of 0.1 eV and no vibrational terms. r²SCAN relaxed the atoms to about 0.025 eV/Å, and ran climbing-image elastic bands to 0.06, at the one k-point (¼, ¼, ¼) and without the program's default test that a top has only one unstable direction. Its energies are single points with a search for lower electronic states, on a shifted 2×2×2 mesh, with a smooth cutoff centred on 510 eV, and are extrapolated to no smearing. PBEsol and RPBE have the same structures, scaled to the host's volume in that functional, with no relaxation or search of their own, so a very low barrier can come out negative. They start from r²SCAN's state, or for a foreign guest from V to Ni afresh, with a moment on it.", "search": "The learned potential PET-MAD-S 1.6 tried 24 random vacancies, each with up to three of its nearest like atoms. 24 stayed open at both ends of a hop with a barrier, and each took its easiest such hop. r²SCAN ran 12 of them for the host's own atom, and these are among those that it confirmed. So they aren't a fair sample of all its sites, and probably favour that atom over a guest. A guest starts from that atom's band. The potential also relaxed three bowed paths for it, and r²SCAN ran the lowest that went another way, if that was about as low. Other neighbours' hops, and the vacancy's way back round the guest, weren't tried.", "definitions": "The substitution energy is that of exchanging a host atom for the guest, with both elements as reservoirs. It and the binding count from any lower state to which the host relaxed once its atom was put back (host_settled_by_eV). A vacancy's formation energy is against its own element too. The binding is positive where the guest makes the vacancy cheaper to form. The barrier is the path's top over its start. The activation over the host's own atom is the guest's barrier, less that atom's on the same hop and less the binding. An element's reference is its crystal, relaxed in each functional: black P, which swells by over 30% in RPBE; body-centred cubic Ta. A rate is (kT/h) exp(−barrier/kT), with that prefactor assumed, for a guest that is already at the start. It ignores the hop back, and so is no rate of diffusion. Neighbours lie within 0.45 Å of the sum of the two covalent radii. Charges and volumes are Bader's, and are null where the program warned of unstable basins at or beside the guest, and for Be, whose charges proved erratic. Moments are Hirshfeld's, and in a host that is otherwise no magnet a small one on the cell alone may be an artefact. atoms_near lists those within 3.6 Å of the guest, by their x, y and z from it in Å. band is at the one k-point, and gives each image's distance of the guest from its start in Å, and its energy in eV. Of the other bands, an unfinished one was usually stopped as too high, so its top is no saddle, and one to no well ends under 0.05 eV below its top. band's_warnings are the program's own codes. estimated_change_at_a_relaxed_volume_eV comes from the pressures and the bulk modulus, and isn't included in any value.", "lab_check": "This sort of host hasn't been checked. In metallic glasses, changes between guests in the main method's mean activation over the host's own atom missed those in measured activation energies of diffusion by 105% of their size.", "known_errors": "Sites differ, and one guest's barriers in one host scatter by a median 60% of their mean. A missed path leaves a barrier too high. Twice as many bowed paths from another seed moved 48 barriers by a mean of 0.000 eV (0.0% of their mean size). Going from the one k-point to the mesh moved 1309 barriers of voids and vacancies by a mean of 0.05 eV (5% of their mean size), and a 3×3×3 mesh then moved 16 voids' barriers by a mean of 0.02 eV (1% of their mean size). VASP's r²SCAN, on the same structures, differed from 23 barriers by a mean of 0.005 eV (0.5% of their mean size). The test of a top's order left 13 voids' barriers unchanged, 12 of them in metallic glasses. Three more, in trial cells of nitrides, gave no comparison, as the repeat found a lower start. No larger cell was tried.", "the_host": {"cells": "3 periodic cells with no surface, chosen from four or five for a low energy and no strong Bragg peak, though so small a cell can be partly ordered or demixed. Learned potentials quenched them from the melt (NEP89, under 1 GPa, at about 40 K/ps). The learned PET-MAD-S 1.6 annealed each briefly and kept whichever of 520 or more local disturbances, swaps of unlike atoms among them, lowered it, and r²SCAN relaxed it to about zero stress. Such a glass can still settle further, and a deposited film can be more porous, less pure or crystalline.", "atoms_in_a_cell": {"B": 80, "Ta": 40}, "in_r²SCAN_without_spin": {"density_g_cm3": 11.28, "one_cell's_rough_bulk_modulus_GPa": 250, "states_at_the_Fermi_level_per_eV_and_atom": 0.24, "mean_Bader_charges_e": {"B": -0.72, "Ta": 1.44}}}, "over_the_hops": {"on_Ta_sites": {"substitution_energy_eV": {"count": 4, "mean": {"r²SCAN": 3.33, "PBEsol": 3.11, "RPBE": 3.12}, "r²SCAN's_range": [2.74, 3.85], "r²SCAN's_standard_error": 0.25, "methods'_agreement_beyond_0.05_eV": {"on_each_member's_sign": {"agree": 4, "disagree": 0}, "on_each_pair's_order": {"agree": 6, "disagree": 0}}}, "binding_to_the_vacancy_eV": {"count": 3, "mean": {"r²SCAN": 0.35, "PBEsol": 0.32, "RPBE": 0.31}, "r²SCAN's_range": [0.14, 0.46], "r²SCAN's_standard_error": 0.1, "methods'_agreement_beyond_0.05_eV": {"on_each_member's_sign": {"agree": 3, "disagree": 0}, "on_each_pair's_order": {"agree": 2, "disagree": 0, "too_close_to_tell": 1}}}, "barrier_eV": {"count": 3, "mean": {"r²SCAN": 0.55, "PBEsol": 0.5, "RPBE": 0.55}, "r²SCAN's_range": [0.38, 0.69], "r²SCAN's_standard_error": 0.09, "methods'_agreement_beyond_0.05_eV": {"on_each_member's_sign": {"agree": 3, "disagree": 0}, "on_each_pair's_order": {"agree": 2, "disagree": 0, "too_close_to_tell": 1}}}, "activation_over_the_host's_own_atom_eV": {"count": 2, "mean": {"r²SCAN": -1.94, "PBEsol": -2.07, "RPBE": -1.87}, "r²SCAN's_range": [-1.94, -1.93], "r²SCAN's_standard_error": 0.0, "methods'_agreement_beyond_0.05_eV": {"on_each_member's_sign": {"agree": 2, "disagree": 0}, "on_each_pair's_order": {"agree": 0, "disagree": 0, "too_close_to_tell": 1}}}}}, "hops": [{"hop": 1, "cell": 1, "between_sites_of": "Ta", "no_binding": "The guest's places with and without the vacancy are 2.5 Å apart, so the difference between two sites would count as binding.", "doubts": ["At the start, the guest lies over 1 Å from its place in the hop of the host's own atom.", "Some of these results are doubtful; see the notes after them."], "barrier_eV": {"r²SCAN": 0.38, "PBEsol": 0.25, "RPBE": 0.33}, "end_over_start_eV": {"r²SCAN": -0.02, "PBEsol": -0.03, "RPBE": 0.02}, "substitution_energy_eV": {"r²SCAN": 3.09, "PBEsol": 2.95, "RPBE": 2.89}, "barrier_of_the_host's_own_atom_eV": {"r²SCAN": 1.9, "PBEsol": 2.16, "RPBE": 1.85}, "vacancy's_formation_energy_with_no_guest_eV": {"r²SCAN": 2.58, "PBEsol": 2.84, "RPBE": 2.42}, "log10_of_the_hop's_rate_per_s": {"100 °C": {"r²SCAN": 7.8, "PBEsol": 9.5, "RPBE": 8.5, "spread": 1.7}, "400 °C": {"r²SCAN": 10.3, "PBEsol": 11.3, "RPBE": 10.7, "spread": 1.0}}, "in_r²SCAN": {"with_no_vacancy": {"distance_from_the_site_Å": 0.8, "neighbours": {"B": {"count": 2, "shortest_Å": 1.97, "mean_Å": 2.16}, "Ta": {"count": 4, "shortest_Å": 2.44, "mean_Å": 2.55}}, "charge_e": -0.78, "volume_Å³": 14.8, "moment_μB": 0.0}, "at_the_start": {"neighbours": {"B": {"count": 3, "shortest_Å": 1.93, "mean_Å": 2.09}, "Ta": {"count": 2, "shortest_Å": 2.47, "mean_Å": 2.49}}, "charge_e": -0.52, "volume_Å³": 17.1, "moment_μB": 0.0, "atoms_near": "B 0.09 1.57 -1.13; B -1.82 0.15 -0.99; B 0.27 1.05 1.98; Ta -1.43 1.93 0.61; Ta 2.13 -0.50 1.23; B 1.76 1.82 -0.87; B 1.31 -2.50 0.18; B -1.36 1.55 -2.02; B 0.58 -2.21 1.78; B -1.26 0.67 2.69; B 0.34 -2.93 -1.14; B 0.62 2.74 1.57; B -0.89 -2.24 -2.14; B -1.11 -2.30 2.10; B -3.31 0.40 -0.18; B 2.12 2.63 0.64; B -1.36 -3.08 -0.74; B -2.09 -2.74 0.76; Ta -1.06 -0.33 -3.36"}, "at_the_top": {"neighbours": {"B": {"count": 2, "shortest_Å": 2.09, "mean_Å": 2.15}, "Ta": {"count": 2, "shortest_Å": 2.38, "mean_Å": 2.47}}, "charge_e": -0.31, "volume_Å³": 15.9, "moment_μB": 0.0, "atoms_near": "B 0.36 1.43 1.48; B 0.64 -1.78 1.15; Ta 2.30 -0.09 0.61; B -0.07 1.54 -1.83; B 1.37 -2.10 -0.46; Ta -1.37 2.16 0.06; B -1.77 0.81 -1.81; B -1.22 1.03 2.15; B -1.06 -1.96 1.48; B 1.64 1.86 -1.41; B 0.39 -2.56 -1.76; B -2.06 -2.40 0.14; B 0.66 3.08 0.95; Ta -2.99 -0.44 1.30; B -1.32 -2.70 -1.37; B -3.17 0.82 -0.83; B 1.78 -1.54 2.43; B -0.84 -1.85 -2.77; B 2.12 2.83 -0.01"}, "moving_most_across_the_top": "the guest", "at_the_end": {"neighbours": {"B": {"count": 4, "shortest_Å": 1.99, "mean_Å": 2.07}, "Ta": {"count": 4, "shortest_Å": 2.55, "mean_Å": 2.75}}, "charge_e": -0.52, "volume_Å³": 15.5, "moment_μB": 0.0}, "jump_Å": 1.47, "neighbours_left_behind": 2, "other_atoms_that_moved_over_1_Å": [], "band": [[0.0, 0.0], [0.1, 0.06], [0.2, 0.17], [0.4, 0.26], [0.7, 0.33], [1.0, 0.28], [1.2, 0.09], [1.5, -0.02]], "other_bands'_tops_eV": ["0.66"], "moved_with_spin": false, "rise_in_the_cell's_pressure_from_start_to_top_GPa": -0.19, "estimated_change_at_a_relaxed_volume_eV": {"barrier": 0.0}}, "notes_on_the_results": {"doubts": ["At the end, the guest lies over 1 Å from its place in the hop of the host's own atom."]}}, {"hop": 2, "cell": 1, "between_sites_of": "Ta", "doubts": ["Some of these results are doubtful; see the notes after them."], "barrier_eV": {"r²SCAN": 0.6, "PBEsol": 0.53, "RPBE": 0.65}, "end_over_start_eV": {"r²SCAN": -0.57, "PBEsol": -0.67, "RPBE": -0.46}, "substitution_energy_eV": {"r²SCAN": 3.85, "PBEsol": 3.62, "RPBE": 3.61}, "binding_to_the_vacancy_eV": {"r²SCAN": 0.14, "PBEsol": 0.12, "RPBE": 0.14}, "activation_over_the_host's_own_atom_eV": {"r²SCAN": -1.93, "PBEsol": -2.08, "RPBE": -1.81}, "barrier_of_the_host's_own_atom_eV": {"r²SCAN": 2.4, "PBEsol": 2.49, "RPBE": 2.32}, "vacancy's_formation_energy_with_no_guest_eV": {"r²SCAN": 2.21, "PBEsol": 2.64, "RPBE": 2.1}, "log10_of_the_hop's_rate_per_s": {"100 °C": {"r²SCAN": 4.8, "PBEsol": 5.8, "RPBE": 4.1, "spread": 1.7}, "400 °C": {"r²SCAN": 8.6, "PBEsol": 9.2, "RPBE": 8.2, "spread": 1.0}}, "in_r²SCAN": {"with_no_vacancy": {"distance_from_the_site_Å": 0.8, "neighbours": {"B": {"count": 2, "shortest_Å": 1.92, "mean_Å": 1.97}, "Ta": {"count": 4, "shortest_Å": 2.53, "mean_Å": 2.69}}, "charge_e": -0.53, "volume_Å³": 14.5, "moment_μB": 0.0}, "at_the_start": {"neighbours": {"B": {"count": 3, "shortest_Å": 2.0, "mean_Å": 2.11}, "Ta": {"count": 3, "shortest_Å": 2.44, "mean_Å": 2.77}}, "charge_e": -0.27, "volume_Å³": 14.9, "moment_μB": 0.0, "atoms_near": "B -1.94 0.05 0.50; B 0.66 1.87 -0.50; B 1.54 1.48 0.85; Ta -1.32 1.34 -1.55; B 1.43 1.02 -1.82; B 0.35 -2.49 -0.63; B 1.95 -1.76 -0.68; B -1.73 -1.18 1.75; B 1.48 0.61 2.24; Ta 0.66 -1.04 -2.58; B 2.63 -0.25 -1.39; Ta -1.84 -1.91 -1.45; B 0.82 -0.78 2.80; B -2.47 1.62 0.66; B -0.32 -2.02 2.36; B 2.97 0.70 1.37; B -0.94 -0.69 3.17; B -3.29 -0.06 -0.80; B 1.19 3.14 0.44; B -1.45 -0.44 -3.09"}, "at_the_top": {"neighbours": {"B": {"count": 4, "shortest_Å": 2.0, "mean_Å": 2.12}, "Ta": {"count": 1, "shortest_Å": 2.44, "mean_Å": 2.44}}, "charge_e": -0.2, "volume_Å³": 15.1, "moment_μB": 0.0, "atoms_near": "B 0.89 1.52 -0.95; B -2.01 -0.20 0.27; B 1.72 1.14 0.41; B -1.70 1.45 0.69; B 1.53 0.26 1.79; Ta -1.13 0.98 -1.93; B -1.59 -1.57 1.36; B 1.56 0.61 -2.25; B 0.93 -1.13 2.41; B 0.47 -2.83 -1.01; B -0.18 -2.40 1.96; B -0.82 -1.08 2.79; B 2.05 -2.10 -1.08; B 1.39 2.82 -0.03; B 3.09 0.30 0.96; B 2.74 -0.63 -1.82; B -3.13 -0.44 -1.16; Ta -1.69 -2.33 -1.88; B -1.30 2.18 2.33; Ta 0.81 -1.45 -3.05; B -2.23 2.57 -0.78"}, "moving_most_across_the_top": "the guest", "at_the_end": {"neighbours": {"B": {"count": 3, "shortest_Å": 1.92, "mean_Å": 1.95}, "Ta": {"count": 3, "shortest_Å": 2.48, "mean_Å": 2.68}}, "charge_e": -0.6, "volume_Å³": 15.3, "moment_μB": 0.0}, "jump_Å": 2.17, "neighbours_left_behind": 3, "other_atoms_that_moved_over_1_Å": ["B 1.3"], "band": [[0.0, 0.0], [0.1, 0.22], [0.6, 0.65], [1.2, 0.35], [1.4, 0.52], [1.8, 0.48], [2.2, -0.16], [2.2, -0.51]], "other_bands'_tops_eV": ["0.65"], "moved_with_spin": false, "rise_in_the_cell's_pressure_from_start_to_top_GPa": -0.55, "estimated_change_at_a_relaxed_volume_eV": {"barrier": -0.01}}, "notes_on_the_results": {"doubts": ["At the end, the guest lies over 1 Å from its place in the hop of the host's own atom."]}}, {"hop": 3, "cell": 2, "between_sites_of": "Ta", "barrier_eV": {"r²SCAN": 0.69, "PBEsol": 0.73, "RPBE": 0.67}, "end_over_start_eV": {"r²SCAN": 0.62, "PBEsol": 0.6, "RPBE": 0.55}, "substitution_energy_eV": {"r²SCAN": 2.74, "PBEsol": 2.58, "RPBE": 2.61}, "binding_to_the_vacancy_eV": {"r²SCAN": 0.44, "PBEsol": 0.52, "RPBE": 0.46}, "activation_over_the_host's_own_atom_eV": {"r²SCAN": -1.94, "PBEsol": -2.06, "RPBE": -1.93}, "barrier_of_the_host's_own_atom_eV": {"r²SCAN": 2.2, "PBEsol": 2.27, "RPBE": 2.14}, "vacancy's_formation_energy_with_no_guest_eV": {"r²SCAN": 2.17, "PBEsol": 2.62, "RPBE": 2.06}, "log10_of_the_hop's_rate_per_s": {"100 °C": {"r²SCAN": 3.6, "PBEsol": 3.1, "RPBE": 3.8, "spread": 0.7}, "400 °C": {"r²SCAN": 8.0, "PBEsol": 7.7, "RPBE": 8.1, "spread": 0.4}}, "in_r²SCAN": {"with_no_vacancy": {"distance_from_the_site_Å": 0.7, "neighbours": {"B": {"count": 4, "shortest_Å": 1.94, "mean_Å": 2.05}, "Ta": {"count": 3, "shortest_Å": 2.56, "mean_Å": 2.64}}, "charge_e": -0.55, "volume_Å³": 14.1, "moment_μB": 0.0}, "at_the_start": {"neighbours": {"B": {"count": 3, "shortest_Å": 1.93, "mean_Å": 1.98}, "Ta": {"count": 3, "shortest_Å": 2.56, "mean_Å": 2.76}}, "charge_e": -0.44, "volume_Å³": 15.1, "moment_μB": 0.0, "atoms_near": "B -0.02 -1.46 1.27; B -1.50 0.21 -1.30; B -0.25 1.40 1.43; B -0.91 -0.12 2.21; Ta 0.57 -0.17 -2.48; B 2.25 0.71 -1.13; Ta -2.17 -1.51 0.45; B 1.56 1.85 1.38; B -1.39 -1.44 -1.96; B 2.69 0.82 0.66; B 1.23 2.03 -1.77; Ta 1.66 -0.13 2.56; B 0.00 -2.54 -1.79; B -1.39 2.69 1.12; B -2.81 1.29 -1.29; B 1.15 -2.47 2.02; Ta -2.87 1.12 1.64; B -1.64 -0.19 -3.10; Ta -1.03 2.51 -2.28; B 2.72 -0.66 -2.19; B 3.34 -0.66 1.10"}, "at_the_top": {"neighbours": {"B": {"count": 2, "shortest_Å": 1.82, "mean_Å": 1.93}, "Ta": {"count": 3, "shortest_Å": 2.46, "mean_Å": 2.65}}, "charge_e": -0.69, "volume_Å³": 16.8, "moment_μB": 0.0, "atoms_near": "B -0.53 -0.10 1.74; B -0.55 -1.30 -1.49; Ta 0.05 1.11 -2.20; B -2.00 -0.12 -1.72; Ta -2.65 -0.19 0.72; Ta -0.90 -2.42 0.98; B 1.74 2.02 -0.85; B -2.05 1.54 -1.13; B 0.67 -1.17 2.48; B 0.48 -2.72 -1.02; B 2.22 0.65 -1.94; B -1.43 1.19 2.39; B 2.21 -0.77 2.03; B 2.14 2.15 0.97; B 2.82 0.68 1.42; B 3.14 -0.80 0.51; Ta 1.12 1.22 2.86; B 3.11 -0.76 -1.24; Ta 1.56 -1.45 -2.88; B -0.76 2.83 2.08"}, "moving_most_across_the_top": "the guest", "at_the_end": {"neighbours": {"B": {"count": 2, "shortest_Å": 1.92, "mean_Å": 1.97}, "Ta": {"count": 3, "shortest_Å": 2.62, "mean_Å": 2.8}}, "charge_e": -0.36, "volume_Å³": 15.6, "moment_μB": 0.0}, "jump_Å": 2.02, "neighbours_left_behind": 3, "other_atoms_that_moved_over_1_Å": [], "band": [[0.0, 0.0], [0.1, 0.13], [0.6, 0.36], [1.0, 0.35], [1.1, 0.44], [1.4, 0.63], [1.8, 0.56], [2.0, 0.56]], "band's_warnings": ["neb_end_point"], "moved_with_spin": false, "rise_in_the_cell's_pressure_from_start_to_top_GPa": 0.53, "estimated_change_at_a_relaxed_volume_eV": {"barrier": 0.01}}}, {"hop": 4, "cell": 3, "between_sites_of": "Ta", "no_barrier": "From both sites the guest relaxed to within 1 Å of one place, so it makes no hop between them.", "doubts": ["At the start, the guest lies over 1 Å from its place in the hop of the host's own atom."], "substitution_energy_eV": {"r²SCAN": 3.62, "PBEsol": 3.29, "RPBE": 3.38}, "binding_to_the_vacancy_eV": {"r²SCAN": 0.46, "PBEsol": 0.32, "RPBE": 0.34}, "barrier_of_the_host's_own_atom_eV": {"r²SCAN": 1.09, "PBEsol": 0.97, "RPBE": 1.02}, "vacancy's_formation_energy_with_no_guest_eV": {"r²SCAN": 2.67, "PBEsol": 2.96, "RPBE": 2.54}, "in_r²SCAN": {"with_no_vacancy": {"distance_from_the_site_Å": 0.6, "neighbours": {"B": {"count": 5, "shortest_Å": 1.9, "mean_Å": 2.03}, "Ta": {"count": 3, "shortest_Å": 2.4, "mean_Å": 2.73}}, "charge_e": -0.56, "volume_Å³": 13.1, "moment_μB": 0.0}, "at_the_start": {"neighbours": {"B": {"count": 5, "shortest_Å": 1.91, "mean_Å": 2.02}, "Ta": {"count": 2, "shortest_Å": 2.69, "mean_Å": 2.94}}, "charge_e": -0.63, "volume_Å³": 15.2, "moment_μB": 0.0, "atoms_near": "B 0.09 0.62 1.81; B 1.54 -0.99 -0.66; B -0.84 1.04 -1.42; B -1.26 -0.51 1.42; B -1.90 -0.29 -1.28; Ta -2.12 1.56 0.55; B -0.88 -2.07 -1.49; B 1.79 1.26 1.80; B 0.80 -1.88 -2.03; B 0.23 1.53 -2.60; B 3.02 0.01 -0.52; B -1.83 -2.11 1.28; Ta 2.54 -1.05 1.64; B -1.61 -2.88 -0.20; B 1.06 0.32 3.21; Ta -0.79 -0.49 -3.26; B 1.70 2.79 1.03; Ta 2.26 -0.07 -2.74; B -3.50 -0.07 -0.67; Ta -0.31 -1.89 3.03"}}}], "run_times": ["r²SCAN relaxations and elastic bands in our DFT code, for a hop into a vacancy, 4 runs (119 atoms): 23 to 34 s each on one H200.", "searches for lower electronic states, and single points in r²SCAN, PBEsol and RPBE, in our DFT code, 7 runs (119 to 120 atoms): 27 to 85 s each on one H200.", "a search for paths on the learned potential PET-MAD-S 1.6, 4 runs (119 atoms): 456 to 749 s each on 4 vCPUs (AMD EPYC, Intel Xeon).", "r²SCAN relaxations and elastic bands in our DFT code, for a hop into a vacancy, 4 runs (119 atoms): 18 to 69 s each on one H100.", "searches for lower electronic states, and single points in r²SCAN, PBEsol and RPBE, in our DFT code, 8 runs (119 to 120 atoms): 27 to 70 s each on one H100.", "r²SCAN relaxations in our DFT code, of a guest on the host's site, 4 runs (120 atoms): 157 to 326 s each on 8 vCPUs (AMD EPYC 9755, Intel Xeon).", "r²SCAN relaxation of an element's crystal in our DFT code, 2 runs (1 to 4 atoms): 11 to 27 s each on 8 vCPUs (AMD EPYC).", "PBEsol relaxation of an element's crystal in our DFT code, 2 runs (1 to 4 atoms): 8 to 21 s each on 8 vCPUs (AMD EPYC).", "RPBE relaxation of an element's crystal in our DFT code, 2 runs (1 to 4 atoms): 9 to 36 s each on 8 vCPUs (AMD EPYC)."]}